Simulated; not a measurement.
{"formula": "PbGaO(BO3)", "space_group": "Pnma", "property": "electric field gradients and quadrupole couplings", "method": {"name": "r²SCAN", "program": "dft", "known_error": "In our tests on 74 crystals, 83 quadrupole couplings of various elements lay typically 10% from the measured ones, and within 25% four times in five, though small ones can be far off."}, "notes": ["The gradients are for atoms at rest. Vzz is the tensor's principal value of largest size. A coupling is the size of eQVzz/h, for the isotope's tabulated quadrupole moment Q (Stone, IAEA, INDC(NDS)-0833, 2021). A site's number counts its element's sites in the structure's order.", "Spin–orbit coupling is left out, which can move the gradients at and beside Pb. In our tests it moved some heavy elements' by next to nothing, and Bi's in Bi₂Se₃ by over half.", "We haven't compared a gradient at Pb with measurement, so the known error doesn't cover it.", "The remaining notes are on the crystal's structure and ground state.", "The gap in r²SCAN is typically 20 to 30% too narrow, by our tests.", "With spin–orbit coupling a gap in r²SCAN is usually too narrow, so it needn't be nearer the real one than the gap without."], "caution": "Some of these results are doubtful; see the notes after them.", "values": {"sites": {"Pb": {"Vzz_1e21_V_per_m2": -24.7, "asymmetry": 0.89}, "Ga": {"Vzz_1e21_V_per_m2": -9.64, "asymmetry": 0.52, "Vzz_axis": "towards a neighbouring O", "isotope": "69Ga", "quadrupole_coupling_size_MHz": 39.9, "highest_NQR_line_MHz": 20.8}, "B": {"Vzz_1e21_V_per_m2": 2.55, "asymmetry": 0.07, "isotope": "11B", "quadrupole_coupling_size_MHz": 2.5, "highest_NQR_line_MHz": 1.25}, "O1": {"Vzz_1e21_V_per_m2": 5.99, "asymmetry": 0.29, "isotope": "17O", "quadrupole_coupling_size_MHz": 3.71, "highest_NQR_line_MHz": 1.09}, "O2": {"Vzz_1e21_V_per_m2": 2.4, "asymmetry": 0.63, "isotope": "17O", "quadrupole_coupling_size_MHz": 1.48, "highest_NQR_line_MHz": 0.417}, "O3": {"Vzz_1e21_V_per_m2": 5.47, "asymmetry": 0.99, "isotope": "17O", "quadrupole_coupling_size_MHz": 3.39, "highest_NQR_line_MHz": 0.897}}}, "structure": {"cell": {"a": 7.093, "b": 5.902, "c": 8.223}, "sites": [["Pb", "4c", 0.0692, 0.25, 0.3599], ["Ga", "4a", 0, 0, 0], ["B", "4c", 0.2761, 0.25, 0.7634], ["O", "4c", 0.1748, 0.25, 0.9063], ["O", "4c", 0.4004, 0.25, 0.3845], ["O", "8d", 0.1716, 0.5474, 0.1924]], "relaxed_in": "r²SCAN", "starting_structure": "a measured one from the Crystallography Open Database"}, "ground_state": {"method": "r²SCAN", "program": "dft", "energy_above_hull_meV_per_atom": 0, "magnetic_order": "none"}, "notes_on_the_results": {"notes": ["By Löwdin's projections, Ga's p orbital along the axis of Vzz holds 0.45 electrons, and the two across it 0.41 each on average. These counts move charge from anions to cations, so they compare only between sites with like neighbours, and to about 0.03 electron. In our tests an imbalance of under 0.2 electron followed the gradient poorly.", "Where the asymmetry is near 1, Vzz's sign and axis say little."]}, "run_times": {"this_property": ["r²SCAN single point with electric field gradients (28 atoms, 120 k-points): 11 s on 16 vCPUs (AMD EPYC).", "r²SCAN single point (28 atoms, 120 k-points): 14 s on 16 vCPUs (AMD EPYC).", "Together these used 6.7 vCPU-minutes."]}}